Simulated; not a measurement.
{"formula": "Ge5Si11", "space_group": "Cm", "property": "point defect", "of": {"defect": "In on Ge's site", "site": ["Ge", "2a", 0.8702, 0, 0.0582]}, "method": {"name": "r²SCAN supercell at one k-point, searched from several starting structures in PBEsol, corrected for its size, and set against HSE06's band edges", "program": "VASP 6.6.1, with our DFT code for the band edges and the permittivity, and pydefect 0.10.1 for the correction", "known_error": "Twenty-four acceptors' levels were 0.26 eV from measured ones on average, and mostly too deep; formation energies were 0.5 eV off for Schottky and Frenkel pairs, nearly all in halides, and a like calculation of neutral oxygen vacancies was 0.8 eV off."}, "notes": ["Only the nearest neighbours are listed, so longer bonds may be left out."], "caution": "Some of these results are doubtful; see the notes after them.", "values": {"host_band_gap_eV": 1.05, "stable_charges": [0, -1], "transition_levels": [{"charges": "0/-1", "above_valence_band_eV": 0.13, "below_conduction_band_eV": 0.92}], "formation_energy_with_fermi_level_at_valence_band_top_eV": {"0": 1.39, "-1": 1.52}, "formation_energy_with_fermi_level_in_mid_gap_eV": 0.99, "growth_for_these_energies": {"favours_the_defect": "most", "chemical_potentials_from_elements_at_0_K_eV": {"In": 0.0, "Ge": 0.0}, "in_equilibrium_with": ["the phases into which the crystal would decompose, in its place", "elemental Ge", "elemental In"]}, "unpaired_electrons": {"0": 1, "-1": 0}}, "structure": {"cell": {"a": 27.809, "b": 3.895, "c": 13.492, "beta": 113.83}, "sites": [["Ge", "2a", 0, 0, 0], ["Ge", "2a", 0.028, 0, 0.3565], ["Ge", "2a", 0.1241, 0, 0.4375], ["Ge", "2a", 0.4036, 0, 0.1725], ["Ge", "2a", 0.528, 0, 0.6073], ["Ge", "2a", 0.6534, 0, 0.0443], ["Ge", "2a", 0.7478, 0, 0.6263], ["Ge", "2a", 0.7795, 0, 0.4808], ["Ge", "2a", 0.8702, 0, 0.0582], ["Ge", "2a", 0.9038, 0, 0.9169], ["Si", "2a", 0.0295, 0, 0.8557], ["Si", "2a", 0.1222, 0, 0.9321], ["Si", "2a", 0.1537, 0, 0.7935], ["Si", "2a", 0.1549, 0, 0.2944], ["Si", "2a", 0.2475, 0, 0.3697], ["Si", "2a", 0.2467, 0, 0.8731], ["Si", "2a", 0.279, 0, 0.2312], ["Si", "2a", 0.2797, 0, 0.7366], ["Si", "2a", 0.372, 0, 0.3137], ["Si", "2a", 0.3721, 0, 0.8071], ["Si", "2a", 0.4039, 0, 0.6694], ["Si", "2a", 0.497, 0, 0.7498], ["Si", "2a", 0.4976, 0, 0.2463], ["Si", "2a", 0.5304, 0, 0.1109], ["Si", "2a", 0.623, 0, 0.1881], ["Si", "2a", 0.6228, 0, 0.6863], ["Si", "2a", 0.6539, 0, 0.5482], ["Si", "2a", 0.7482, 0, 0.1236], ["Si", "2a", 0.7762, 0, 0.9805], ["Si", "2a", 0.8741, 0, 0.5619], ["Si", "2a", 0.9033, 0, 0.4206], ["Si", "2a", 0.9959, 0, 0.4966]], "relaxed_in": "r²SCAN", "starting_structure": "a calculated one from the Open Quantum Materials Database"}, "ground_state": {"method": "r²SCAN", "program": "our DFT code", "energy_above_hull_meV_per_atom": 7, "magnetic_order": "none"}, "notes_on_the_results": {"notes": ["Charges from +1 to −1 were calculated, in a supercell of 96 atoms whose images lie 11.7 Å apart. There, at one mean-value k-point, away from Γ, VASP relaxed eleven defect structures with PBEsol, and then, with r²SCAN, the best at each charge that the defect held. A relaxation stops, often at its first step in the second functional, once it is predicted to gain under 4 meV more in the first or 8 meV in the second, and that gain is counted. One that runs out of steps may have up to 50 meV left. The size correction (after Kumagai and Oba) uses a static permittivity of 12.6 to 12.7 by axis. Of three sites it is on the one that is lowest at a charge of −1, by 0.08 and 0.12 eV in PBEsol. Its other charges were started only there, and on another site its levels may differ. Of the ten sites that Ge has, only three were calculated.", "Aligned by the mean electrostatic potential, HSE06's valence-band top lies 0.22 eV below r²SCAN's, and its conduction-band bottom 0.11 eV above r²SCAN's, whose gap is 0.72 eV with the supercell's settings. Unless it is said below, a deep level stays put while those edges move, so its depth changes by that edge's shift.", "At a charge of 0 the hole has a wide orbital made of the band's own states, so that hole's energy is counted from the valence-band top, and moves with it from r²SCAN to HSE06.", "At a charge of −1, it has 3 Ge at 2.54 Å and 1 Si at 2.53 Å, where Ge had 1 Si at 2.39 Å and 3 Ge at 2.43 Å. At a charge of 0, with one unpaired electron and 34% of the atoms' spin on three Ge and one In, it has 1 Si at 2.52 Å and 3 Ge at 2.55 to 2.59 Å, where Ge had 1 Si at 2.39 Å and 3 Ge at 2.43 Å.", "These energies put the crystal 7 meV per atom above its competing phases of other formulas, which is within the functional's error, so it is taken as level with them, which narrows the chemical potentials' range or fixes them.", "With the Fermi level at the valence-band top, the formation energy is 1.49 eV at a charge of +1. By these runs that charge is never stable, and in a larger cell the defect may not keep it.", "The remaining notes are on the crystal's structure and ground state.", "At its size, the gap in r²SCAN is typically 20 to 40% too narrow, by our tests, and can be under half the real one."]}, "run_times": {"this_property": ["Our DFT code, r²SCAN single point (32 atoms, 20 k-points): 22 s on 4 vCPUs (AMD EPYC).", "Our DFT code, HSE06 single point with band energies (32 atoms, 20 k-points, bands at 3 k-points): 5.2 min on 32 vCPUs (AMD EPYC).", "Our DFT code, r²SCAN single point with band energies (32 atoms, 48 k-points, bands at 4 k-points): 17 s on 16 vCPUs (AMD EPYC).", "Our DFT code, r²SCAN DFPT Γ-point phonons, permittivity and Born charges with their ground state (32 atoms, 80 k-points, further k-points of its own for the field's response): 23 min on 16 vCPUs (AMD EPYC).", "pydefect, finite-size charge corrections, 12 runs: 2 to 4 s each on 4 vCPUs (AMD EPYC), summing to 31 s.", "Its runs, timed or not, include those on the perfect crystal, and any on an element, but not those behind its hull of competing phases."]}}